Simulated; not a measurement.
{"formula": "Cu2ZnSnS4", "space_group": "I-4", "property": "point defect", "of": {"defect": "Sb on Sn's site"}, "method": {"name": "HSE06 supercell at one k-point, with the atoms held where r²SCAN left them after a search in PBEsol, and corrected for its size", "program": "VASP 6.6.1, with our DFT code for the band gap and the permittivities, and pydefect 0.10.1 for the correction", "known_error": "Twenty donors' levels were 0.13 eV from measured ones on average, but the eight deeper than 0.1 eV were 0.3 off and the worst 1.2."}, "notes": ["VASP then ran HSE06 on three of the defect's structures and on the perfect cell, with the atoms held. Those are the states that were stable in r²SCAN or might become so, and the hybrid hasn't tested any other charge. The valence-band top is the perfect cell's highest level, moved by r²SCAN's step from its k-point to the true top, and the gap of 1.3 eV is HSE06's by our DFT code. These values leave out spin–orbit coupling, which hardly changes the ground state's gap.", "Only the nearest neighbours are listed, so longer bonds may be left out.", "The remaining notes are on the crystal's structure and ground state.", "r²SCAN puts Cu's and Ag's filled d levels too high, so such a compound's gap is typically 0.6 to 1.1 eV too narrow, and can close."], "caution": "Some of these results are doubtful; see the notes after them.", "values": {"host_band_gap_eV": 1.31, "stable_charges": [1, 0, -1], "transition_levels": [{"charges": "+1/0", "above_valence_band_eV": 0.65, "below_conduction_band_eV": 0.66}, {"charges": "0/-1", "above_valence_band_eV": 1.17, "below_conduction_band_eV": 0.14}]}, "structure": {"cell": {"a": 5.414, "c": 10.823}, "sites": [["Cu", "2a", 0, 0, 0], ["Cu", "2c", 0, 0.5, 0.25], ["Zn", "2b", 0, 0, 0.5], ["Sn", "2d", 0, 0.5, 0.75], ["S", "8g", 0.2422, 0.2642, 0.3791]], "relaxed_in": "r²SCAN", "starting_structure": "a measured one from the Crystallography Open Database"}, "ground_state": {"method": "r²SCAN", "program": "our DFT code", "energy_above_hull_meV_per_atom": 2, "magnetic_order": "none"}, "notes_on_the_results": {"notes": ["Charges from +1 to −1 were calculated, in a supercell of 48 atoms whose images lie 10.1 Å apart. There, at one mean-value k-point, away from Γ, VASP relaxed seven defect structures with PBEsol, and then, with r²SCAN, the best at each charge that the defect held. A relaxation stops, often at its first step in the second functional, once it is predicted to gain under 4 meV more in the first or 8 meV in the second, and that gain is counted. One that runs out of steps may have up to 50 meV left. The size correction (after Kumagai and Oba) uses a static permittivity of 10.8 to 11.3 by axis, from our DFT code's perturbation theory with r²SCAN. That functional gives this crystal a direct gap of only 0.48 eV, so the permittivity is a rough one, from a coarse k-mesh that avoids the points of high symmetry.", "As the Fermi level rises through the gap, the defect's charge goes from +1 to 0, then −1. (+1/0) lies 0.65 eV above the valence-band top and 0.66 eV below the conduction-band bottom. (0/−1) lies 1.17 eV above the valence-band top and 0.14 eV below the conduction-band bottom.", "Counting from the valence-band top, the study from r²SCAN's energies, in the same gap, has (+1/0) at 0.67 eV; (0/−1) at 1.16 eV.", "At a charge of +1, it has 4 S at 2.46 Å, where Sn had 4 S at 2.44 Å. At a charge of 0, with one unpaired electron and 76% of the atoms' spin on four S and one Sb, it has 4 S at 2.53 Å, where Sn had 4 S at 2.44 Å. At a charge of −1, it has 4 S at 2.62 Å, where Sn had 4 S at 2.44 Å.", "Not every starting structure settled in the search for a distortion that traps an electron at a charge of +1, so a lower state at a charge of 0 may have been missed."]}, "run_times": {"this_property": ["Our DFT code, HSE06 single point with band energies (8 atoms, 5×5×5 k-mesh, bands at 1 k-point): 61 s on 16 vCPUs (AMD EPYC).", "Our DFT code, r²SCAN single point with band energies (8 atoms, 128 k-points, bands at 4 k-points): 10 s on 4 vCPUs (AMD EPYC).", "Our DFT code, r²SCAN DFPT permittivity and Born charges with their ground state (8 atoms, 4×4×4 k-mesh): 4.4 min on 4 vCPUs (AMD EPYC).", "Our DFT code, r²SCAN DFPT Γ-point phonons with their ground state (8 atoms, 4×4×4 k-mesh): 4.3 min on 16 vCPUs (AMD EPYC).", "pydefect, finite-size charge corrections, 9 runs: 2 to 4 s each on 4 vCPUs (Intel Xeon), summing to 26 s.", "Its runs, timed or not, include those on the perfect crystal, and the semilocal search for the defect's structures."]}}